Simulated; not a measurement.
{"formula": "K2CrNpTe4", "space_group": "P2/m", "property": "Bader charges", "method": {"name": "r²SCAN+rVV10, with Bader's analysis of the density", "program": "our DFT code", "known_error": "In our tests on over 100 crystals, our DFT code's and VASP's mean charges of an element differed by 0.01 e in the median, and by about 0.3 e at most, in perchlorates, where our DFT code's match a calculation with all the electrons."}, "notes": ["Sites are numbered by element in the order of the structure's list, and are given only where an element's atoms differ by 0.05 e or more.", "A Bader charge is not an oxidation state: in a salt it's usually smaller, and in an alloy it also counts how the atoms share the space.", "Our own script averages the atoms' charges, and gives any maximum of the density on a bond between two like atoms of a non-metal or metalloid to those atoms.", "Electrons between the atoms, as in an electride, count as an atom's unless the density has a maximum there.", "The values leave out spin–orbit coupling.", "The remaining notes are on the crystal's structure and ground state.", "A partly filled 5f shell has several states in r²SCAN, and a calculation can end in one that is up to 0.1 eV per atom above the lowest, with another gap and another ranking of the magnetic orders. In our tests, r²SCAN's volumes for metals with moments on uranium, plutonium or americium ran from 6% too small to 15% too large.", "The ground state's moments on neptunium are the spins alone, without the orbital moments that spin–orbit coupling brings. The real moments on neptunium, and their order, may be quite different, and in many such metals they vanish.", "DFT can miss strong correlation in the 5f bands of neptunium, so the real states at the Fermi level may be quite different.", "r²SCAN+rVV10 can give a metal moments that are too large, or that the real one lacks, and can choose the wrong order."], "caution": "The crystal's structure or ground state is in some doubt; see the notes after the results.", "values": {"mean_charges_e": {"K": 0.78, "Cr": 1.08, "Np": 1.66, "Te": -1.07}, "charges_of_unlike_sites_e": {"Te1": -1.04, "Te2": -1.11}, "mean_basin_volumes_Å3": {"K": 22.5, "Cr": 13.8, "Np": 23.3, "Te": 45.8}}, "structure": {"cell": {"a": 7.551, "b": 4.351, "c": 8.472, "beta": 107.5}, "sites": [["K", "1a", 0, 0, 0], ["K", "1e", 0.5, 0.5, 0], ["Cr", "1f", 0, 0.5, 0.5], ["Np", "1g", 0.5, 0, 0.5], ["Te", "2m", 0.2066, 0, 0.6938], ["Te", "2n", 0.2403, 0.5, 0.2926]], "relaxed_in": "r²SCAN+rVV10", "starting_structure": "a calculated one from the Alexandria database"}, "ground_state": {"method": "r²SCAN+rVV10", "program": "our DFT code", "energy_above_hull_meV_per_atom": 69, "magnetic_order": "ferromagnetic", "kind_of_order_is_decided_in_this_method": false}, "notes_on_the_results": {"notes": ["The remaining notes are on the crystal's structure and ground state.", "The magnetic order is undecided, since the lowest states are too close to rank with confidence.", "Spin–orbit coupling takes the ground state's density of states at the Fermi level from 0.20 to 0.26 per eV per atom. The coupling's change in the states at the Fermi level is only rough, above all near a band's edge, since its tetrahedra aren't corrected for the bands' curvature."]}, "run_times": {"this_property": ["Our DFT code, r²SCAN+rVV10 single point with Bader charges (8 atoms, 336 k-points, spin-polarised): 6.0 min on 16 vCPUs (Intel Xeon)."]}}